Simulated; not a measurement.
{"formula": "RuAs", "space_group": "Pnma", "property": "magnetic moments under pressure", "method": {"name": "r²SCAN, from cells of slightly less and more volume with the shape and atoms relaxed, at 0 K", "program": "dft", "known_error": "In our tests of r²SCAN on three strongly magnetic metals, the net moment's fall with pressure was within 12% of the measured one in two of them, but three times too small in YFe₂, and in 29 crystals whose d ln m/d ln V was 1 or more, another meta-GGA found no magnetic order in half, and typically differed by a factor of two in the rest."}, "notes": ["The remaining notes are on the crystal's structure and ground state.", "r²SCAN can give a metal moments that are too large, or that the real one lacks, and can choose the wrong order."], "caution": "The crystal's structure or ground state is in some doubt; see the notes after the results.", "values": {"log_moment_slope_with_log_volume": 1.63, "hydrostatic_bulk_modulus_GPa": 186}, "structure": {"cell": {"a": 5.735, "b": 3.345, "c": 6.346}, "sites": [["Ru", "4c", 0.0028, 0.25, 0.2044], ["As", "4c", 0.3037, 0.25, 0.9304]], "relaxed_in": "r²SCAN", "starting_structure": "a calculated one from the Materials Project"}, "ground_state": {"method": "r²SCAN", "program": "dft", "energy_above_hull_meV_per_atom": 32, "magnetic_order": "antiferromagnetic"}, "notes_on_the_results": {"notes": ["With 2% less and more volume (steps of 0.02 in ln V), and the shape and atoms relaxed, in the same magnetic order, the pressure changes by +3.93 and −3.51 GPa, which is a bulk modulus of 186 GPa. Each 1% of volume changes a by 0.25%, b by 0.45% and c by 0.30%.", "The integral of the spin density's size, which is 0.20 μB per atom, changes by −3.26% when squeezed and by +3.28% when stretched, so d ln m/d ln V is 1.63.", "The remaining notes are on the crystal's structure and ground state.", "The ground state leaves out spin–orbit coupling, which is strong on Ru, and can change or remove the moments, and with them the order and any gap."]}, "run_times": {"this_property": ["r²SCAN relaxation in a fixed cell, 6 runs (8 atoms, 756 k-points, spin-polarised): from 25 s (1 step) to 59 s (5 steps) on 16 vCPUs (AMD EPYC), summing to 4.8 min."]}}